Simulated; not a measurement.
{"formula": "Ca2Pd2Ge3", "space_group": "Cmcm", "property": "relaxed structure and formation energy", "method": {"name": "r²SCAN", "program": "dft", "known_error": "On alloys and other crystals with few anions or none in our tests, it missed measured formation enthalpies by 0.05 eV per atom and volumes by 1.5% on average. Its competing phases and elements may have used any of our builds. Put on one zero, their energies agreed within 0.13 meV per atom in nine of ten, but about one magnetic run in fifty ended in another state."}, "notes": ["A learned potential took the relaxation's first steps, and DFT finished it. No distortion of lower symmetry was looked for, except any that an order of spins or orbitals brings, so the crystal may be unstable against one.", "The hull is built from a list of measured and predicted phases of these elements, in the same method. Most of those were relaxed by a learned potential and then loosely by DFT, which in a few left the potential's cell as it was.", "In our tests the cohesive energies of 22 transition metals missed by 0.4 eV per atom on average, and a compound carries its elements' errors in proportion.", "The states at the Fermi level are averaged over about 0.1 eV.", "A label such as Ca1 counts that element's sites, in the structure's order.", "The formation energy is relative to fcc Ca, fcc Pd (ferromagnetic in r²SCAN, unlike the real metal; the moments lower that metal by about 10 meV per Pd atom) and diamond Ge.", "Our list of phases has no other structure of this formula, so none was compared."], "values": {"formation_energy_eV_per_atom": -0.734, "energy_above_hull_meV_per_atom": 32, "cohesive_energy_eV_per_atom": 4.16, "band_gap_eV": 0.0, "states_at_fermi_level_per_eV_per_atom": 0.3, "unenhanced_sommerfeld_coefficient_mJ_per_K2_per_mol_of_atoms": 0.71, "density_g_per_cm3": 6.18, "volume_Å3_per_atom": 19.63, "magnetic_order": "none", "dimensions_of_bonding": 3, "is_polar": false, "nearest_neighbours_Å": {"Ge–Ge": 2.44, "Pd–Ge": 2.56, "Ca–Ge": 2.99}, "neighbours": {"Ca1": "9 Ge (1 at 3.02, 4 at 3.14 and 4 at 3.29 Å) and 4 Pd at 3.52 Å", "Ca2": "6 Ge (2 at 2.99 and 4 at 3.02 Å) and 6 Pd (2 at 3.06 and 4 at 3.09 Å)", "Pd": "4 Ge (1 at 2.56, 1 at 2.58 and 2 at 2.63 Å), 3 Pd (1 at 2.85 and 2 at 3.04 Å) and 5 Ca (1 at 3.06, 2 at 3.09 and 2 at 3.52 Å)", "Ge1": "6 Pd (2 at 2.58 and 4 at 2.63 Å) and 3 Ca (2 at 2.99 and 1 at 3.02 Å)", "Ge2": "2 Ge at 2.44 and 2.51 Å, 1 Pd at 2.56 Å and 6 Ca (2 at 3.02, 2 at 3.14 and 2 at 3.29 Å)"}, "shortest_distances_of_other_pairs_Å": {"Ca–Ca": 3.91}, "lowest_mixture_of_other_formulas": [{"formula": "Ca2PdGe3", "space_group": "P6/mmm", "share_of_atoms": 0.429, "formation_energy_eV_per_atom": -0.746}, {"formula": "Ca5Pd6Ge6", "space_group": "Im-3m", "share_of_atoms": 0.304, "formation_energy_eV_per_atom": -0.825, "structure_is_from": "the Materials Project"}, {"formula": "CaPd2Ge2", "space_group": "I4/mmm", "share_of_atoms": 0.268, "formation_energy_eV_per_atom": -0.729, "structure_is_from": "the Materials Project"}], "energy_above_that_mixture_meV_per_atom": 32}, "structure": {"cell": {"a": 4.255, "b": 18.079, "c": 7.143}, "sites": [["Ca", "4c", 0, 0.0596, 0.25], ["Ca", "4c", 0, 0.8433, 0.25], ["Pd", "8f", 0, 0.3065, 0.5502], ["Ge", "4c", 0, 0.2269, 0.25], ["Ge", "8f", 0, 0.4393, 0.0742]], "relaxed_in": "r²SCAN", "before_relaxation": {"source": "a calculated one from the Alexandria database", "space_group": "Cmcm", "cell": {"a": 4.273, "b": 18.217, "c": 7.217}, "sites": [["Ca", "4c", 0, 0.0594, 0.25], ["Ca", "4c", 0, 0.8435, 0.25], ["Pd", "8f", 0, 0.3068, 0.5507], ["Ge", "4c", 0, 0.2269, 0.25], ["Ge", "8f", 0, 0.439, 0.0741]]}}, "notes_on_the_results": {"notes": ["The relaxed crystal is itself among the listed phases, one from Alexandria.", "No moments survive from a start with parallel spins."]}, "run_times": {"relaxation_and_ground_state": ["The learned potential PET-MAD, first guess at the structure, which DFT may not use (14 atoms): 15 s on 4 vCPUs (AMD EPYC).", "r²SCAN single point, 3 runs (14 atoms): from 19 s (36 k-points, spin-polarised) to 38 s (120 k-points, spin-polarised, light settings) on 4 vCPUs (AMD EPYC), summing to 77 s.", "r²SCAN single point (14 atoms, 360 k-points): 7 s on 16 vCPUs (AMD EPYC).", "r²SCAN relaxation (14 atoms, 162 k-points, 5 steps): 14 s on 16 vCPUs (AMD EPYC).", "r²SCAN single point with band energies (14 atoms, 162 k-points, bands at 168 k-points): 16 s on 16 vCPUs (AMD EPYC).", "Together these used 16 vCPU-minutes."]}}